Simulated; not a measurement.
{"formula": "Ni2PdTe6", "space_group": "P-31m", "property": "optical response and colour of a metal", "method": {"name": "r²SCAN+rVV10", "program": "dft", "known_error": "In our tests on 21 metals, its reflectance near 633 nm missed the measured one by 4 percentage points in the median, but by 19 to 28 in copper, TiN and AuAl₂, and in an earlier test by 38 in VN."}, "notes": ["The spectrum is that of independent particles, without local fields or spin–orbit coupling. The free electrons' damping isn't calculated, but taken as 0.1 eV. The transitions between bands are smeared by 0.1 eV, and their lifetimes, which would smooth peaks and dips, are left out.", "A reflectance is a flat surface's at normal incidence, and the colour is that of its mirror reflection in daylight. They and ε are means over polarisations. The film is free-standing and has that mean ε, and the sunlight is AM1.5G. The sphere is far smaller than the wavelength, and a value for a range is a mean over photon energy.", "Local fields would change ε most for light polarised perpendicular to its layers.", "The lowest plasmon is taken as the first energy at which ε₁ rises through zero with an ε₂ under 2, or under 5 if that zero is sharp. The strongest peak of energy loss can lie far higher. Over 8 eV ε₁ often grazes zero, so the plasmon can be many eV wide, and another zero could have counted. Its energy hasn't been tested against measurement."], "structure": {"cell": {"a": 6.795, "c": 5.241}, "sites": [["Ni", "2c", "1/3", "2/3", 0], ["Pd", "1a", 0, 0, 0], ["Te", "6k", 0.3462, 0, 0.2519]], "relaxed_in": "r²SCAN+rVV10", "starting_structure": "a calculated one from the Alexandria database"}, "values": {"unscreened_plasma_energy_of_free_electrons_eV": 4.32, "polarisation_of_plasmon_and_onset": "none, as they are those of the mean ε", "lowest_plasmon_eV": 18.14, "interband_onset_eV": null, "reflectance_percent": {"450 nm": 63, "550 nm": 71, "633 nm": 70, "650 nm": 70}, "permittivity_at_633_nm": {"ε1": -15, "ε2": 22}, "interband_ε2": {"0.5 eV": 81, "0.75 eV": 60, "1 eV": 45, "1.25 eV": 40, "1.5 eV": 35, "2 eV": 21, "3 eV": 7.5, "5 eV": 4.3}, "plasmonic_quality_−ε1/ε2_at_633_nm": 0.66, "colour_CIELAB": {"L*": 87, "a*": -2, "b*": 6, "C*": 7}, "sunlight_absorbed_by_an_opaque_piece_percent": 30, "daylight_through_a_10_nm_film_percent": 24, "width_of_hyperbolic_range_eV": 0.0, "absorption_of_a_small_sphere_in_water_um2_per_um3": {"400 to 700 nm": 20, "700 to 1350 nm": 3.5}, "mean_interband_ε2_from_800_to_2500_nm": 49}, "ground_state": {"method": "r²SCAN+rVV10", "program": "dft", "energy_above_hull_meV_per_atom": 4, "magnetic_order": "none"}, "notes_on_the_results": {"notes": ["The mean ε₁ first rises through zero at 5.24 eV, but with an ε₂ of 4.2 that is too damped to count as a plasmon. With such a loss a zero counts only if its width is under a fifth of its energy, and this one's width is 3.08 eV. The lowest zero that is sharp, or has little loss, is the plasmon at 18.14 eV.", "Up to 8 eV, the mean ε₂ of the transitions between bands has a local peak of 5.8 at 6.9 eV. It is already over 1 at 0.3 eV, the lowest energy that is looked at, so no onset is given. A clear window, in which it stays under 1 just above the plasmon, is looked for only where the plasmon lies under 5 eV.", "At 633 nm, depending on the polarisation, it reflects 72% across c and 67% along c, a contrast of 5 points.", "The absorption of a small sphere of it in water has no strong, clear peak between 0.5 and 5 eV, but rises to 87 μm² per μm³ by 5 eV. The sphere's plasmon needs ε₁ near −3.5 and a small ε₂.", "From 4.67 eV to 6.93 eV, ε₁ is negative for one polarisation and positive for another, and that is the widest of several such stretches. But to count as hyperbolic it has to be larger in size than ε₂ in both, and no such range is 0.05 eV wide. Within that stretch it comes nearest at 5.44 eV, where ε is 1.6 + 4.7i across c and −1.6 + 3.9i along c."]}, "run_times": {"this_property": ["r²SCAN+rVV10 single point with independent-particle optics (9 atoms, 324 k-points, 151 bands, k·p interpolation between the k-points): 89 s on 4 vCPUs (AMD EPYC)."]}}